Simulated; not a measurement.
{"formula": "Bi2Se3", "space_group": "C2/m", "property": "band gap", "method": {"name": "HSE06, without phonons or spin–orbit coupling, but for the values that name the coupling", "program": "dft", "known_error": "In our tests on 56 compounds of Tl, Pb or Bi, HSE06 without spin–orbit coupling missed the measured gap by 0.5 eV on average, and was usually too wide."}, "notes": ["HSE06's band edges were sought on its k-mesh, at points where the ground state's bands lie at or near their edges, and where its own levels pointed to a narrower gap. So a place that symmetry doesn't fix is usually taken from those bands, and is only rough.", "The change that spin–orbit coupling makes to the gap is from HSE06 made self-consistent with it.", "The gap with the coupling is the one to compare with measurement.", "In our tests on 16 gaps under 4 eV, HSE06 with the coupling was 0.2 eV narrower than measured on average, and it can be 1 eV narrower in an ionic crystal.", "Coordinates of k are in the reciprocal axes of the conventional cell.", "The remaining notes are on the crystal's structure and ground state.", "A crystal with this formula and space group has been made, but this one began from another, predicted structure, and needn't have the same arrangement of atoms.", "The ground state's two gaps alone don't show whether spin–orbit coupling has inverted the bands."], "values": {"band_gap_eV": 1.36, "gap_type": "indirect, but nearly direct", "valence_top_at": "near k = (0.4, 0, −0.38)", "conduction_bottom_at": "near k = (0.44, 0, −0.43)", "least_direct_gap_eV": 1.37, "least_direct_gap_at": "near k = (0.44, 0, −0.43)", "band_gap_with_spin_orbit_eV": 0.8, "least_direct_gap_with_spin_orbit_eV": 0.81}, "measured": ["Measured on Bi2Se3 (tetradymite type, R-3m): band gap 0.28 eV.", "Measured on Bi2Se3 (rhombohedral alpha, R-3m): band gap 0.35 eV.", "Measured on Bi2Se3 (rhombohedral tetradymite, R-3m): band gap 0.22 eV (10 K, luminescence).", "Measured on Bi2Se3 (rhombohedral, R-3m): band gap 0.3 eV (single crystal).", "Measured on Bi2Se3 (tetradymite, R-3m): band gap 0.27 eV (298 K)."], "structure": {"cell": {"a": 14.631, "b": 4.113, "c": 9.936, "beta": 95.4}, "sites": [["Bi", "4i", 0.1193, 0, 0.472], ["Bi", "4i", 0.3125, 0, 0.8677], ["Se", "4i", 0.1261, 0, 0.9515], ["Se", "4i", 0.273, 0, 0.3394], ["Se", "4i", 0.4671, 0, 0.6913]], "relaxed_in": "r²SCAN+rVV10", "starting_structure": "a calculated one from the Open Quantum Materials Database"}, "ground_state": {"method": "r²SCAN+rVV10", "program": "dft", "energy_above_hull_meV_per_atom": 33, "band_gap_eV": 1.11, "band_gap_with_spin_orbit_eV": 0.61, "magnetic_order": "none"}, "notes_on_the_results": {"notes": ["At their nearest, the two edges' k-points lie 0.04 Å⁻¹ apart.", "The remaining notes are on the crystal's structure and ground state.", "The crystal lies 33 meV per atom above another structure of this formula, a measured one (COD 9011965) in space group R-3m."]}, "run_times": {"this_property": ["HSE06 single point with band energies, 3 runs (10 atoms): from 15 s (15 k-points, bands at 11 k-points) to 27 s (60 k-points, bands at 9 k-points) on 16 vCPUs (AMD EPYC), summing to 64 s.", "HSE06+SOC single point with band energies (10 atoms, 36 k-points, bands at 2 k-points): 87 s on 32 vCPUs (AMD EPYC).", "Together these used 63 vCPU-minutes."]}}